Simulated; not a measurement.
{"formula": "Ta2NiS6", "space_group": "C2/m", "property": "orbital make-up of the electronic states", "method": {"name": "r²SCAN+rVV10, with Löwdin's projections of the states", "program": "our DFT code", "known_error": "In our tests on 61 crystals, our DFT code and VASP agreed within 0.05 eV on a centre and 1 point on a share nine times in ten, but another choice of orbitals often changes a share by 10 to 60% of itself, and typically moves a centre by 0.1 eV, or by 0.3 for an early metal's d and 0.7 for a metal's p."}, "notes": ["Our DFT code projects the states on free atoms' orbitals, made orthogonal by Löwdin's method, and our own script averages over energy, so counts and shares are approximate.", "A shell's centre is the mean energy of the middle 80% of its filled states, over all its element's atoms, and its marks are the means around their 10% and 90% points. Its count includes its share of the bonds, so a formally empty shell has one too.", "Energies are from the Fermi level, and states are counted down to −12 eV, or −17 for Ta 5d and S 3p. A shell may have gaps between its marks, so its centre is a mean and needn't be a level. Weight in a distant band can pull a mark far out, and the centre too.", "Densities of states are of both spins, and are converged to about 5%, except beside narrow peaks and in dips. Those at the Fermi level are averaged over about 0.1 eV, so beside a steep edge they take in its tail.", "The rest of the states lies in shells that aren't named, such as most elements' outer s, or in no orbital, as between the atoms. Most metals' empty p shells aren't projected on, so their neighbours' counts and shares take in part of that weight.", "These states are calculated without spin–orbit coupling, which would split Ta 5d."], "structure": {"cell": {"a": 11.937, "b": 3.279, "c": 9.891, "beta": 117.78}, "sites": [["Ni", "2a", 0, 0, 0], ["Ta", "4i", 0.3177, 0, 0.71], ["S", "4i", 0.0077, 0, 0.2266], ["S", "4i", 0.2069, 0, 0.1184], ["S", "4i", 0.3412, 0, 0.4616]], "relaxed_in": "r²SCAN+rVV10", "starting_structure": "a calculated one, made by putting other elements into a structure from the Materials Project or the Crystallography Open Database and relaxing it with the learned potential PET-OMat"}, "values": {"filled_shells": {"Ni 3d": {"electrons_per_atom": 8.7, "centre_eV": -2.16, "lower_mark_eV": -4.5, "upper_mark_eV": -1.0}, "Ta 5d": {"electrons_per_atom": 3.6, "centre_eV": null, "lower_mark_eV": null, "upper_mark_eV": -1.5}, "S 3p": {"electrons_per_atom": 4.4, "centre_eV": -3.51, "lower_mark_eV": -5.8, "upper_mark_eV": -1.3}}, "states_at_the_fermi_level_per_eV_per_atom": 0.13, "mean_states_per_eV_per_atom_in_ranges_from_the_fermi_level": {"−1.5 to 0 eV": 0.59, "−0.3 to 0 eV": 0.076, "0 to 0.3 eV": 0.13, "0 to 1.5 eV": 0.28}, "shares_at_the_fermi_level_percent": {"Ta 5d": 51, "S 3p": 30, "Ni 3d": 8, "the rest": 10}, "states_at_the_fermi_level_per_eV_per_atom_of_its_element": {"Ni 3d": 0.098, "Ta 5d": 0.3, "S 3p": 0.059}}, "ground_state": {"method": "r²SCAN+rVV10", "program": "our DFT code", "energy_above_hull_meV_per_atom": 0, "magnetic_order": "none"}, "notes_on_the_results": {"notes": ["Part of Ta 5d lies far down, among the s bands, which pull its lower mark down to −11.2 eV, and can pull its centre too, which comes out at −4.28 eV, so neither is given as a value.", "Within 1.5 eV of the Fermi level the density of states, per eV and atom and averaged over about 0.1 eV, is highest (1.52) at −1.40 eV. It stays above half of that from −2.28 to −1.12 eV, which reaches beyond those 1.5 eV. Within 1.5 eV of the Fermi level it is lowest (0.070) at −0.15 eV."]}, "run_times": {"this_property": ["Our DFT code, r²SCAN+rVV10 single point with density of states (9 atoms, 12×12×12 k-mesh, 21×21×21 k-mesh for the density of states): 2.0 min on 16 vCPUs (AMD EPYC)."]}}